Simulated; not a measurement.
{"formula": "KCl", "space_group": "Fm-3m", "property": "the optical frequencies, with the atoms that move in each", "method": {"name": "lattice dynamics at Γ, starting from the crystal as relaxed in r²SCAN+rVV10", "program": "our DFT code", "run_in": "r²SCAN+rVV10", "as_run": ["Our DFT code calculated the vibrations at Γ from displacements in r²SCAN+rVV10, for the relaxed crystal."], "in_general": "The harmonic frequencies at the zone centre of the primitive cell are calculated in the ground state's own method and magnetic order, for a metal or an insulator. They leave out the longitudinal shift, anharmonicity and the rest of the zone, so they can't show that a crystal is stable. Against 15 or more crystals' measurements, r²SCAN's and HSE06's highest frequency was typically 2 or 3% off, more if soft. Our DFT code gives the force constants, or VASP the forces on displaced atoms, from which our own scripts take them. The scripts impose the crystal's symmetry and the acoustic sum rule, and find the modes."}, "notes": ["Our DFT code calculated the vibrations at Γ from displacements in r²SCAN+rVV10, for the relaxed crystal."], "values": {"lowest_optical_vibration_at_Γ_in_cm⁻¹": 155, "highest_vibration_at_Γ_without_the_longitudinal_shift_in_cm⁻¹": 155}, "structure": {"cell": {"a": 6.234}, "sites": [["K", "4a", 0, 0, 0], ["Cl", "4b", 0.5, 0.5, 0.5]], "relaxed_in": "r²SCAN+rVV10", "starting_structure": "a measured one from the Crystallography Open Database"}, "notes_on_the_results": {"notes": ["Optical vibrations at Γ in cm⁻¹: 155 (×3). Its kinetic energy is 52% Cl and 48% K. In a polar crystal these are the transverse frequencies.", "Each element's frequency in cm⁻¹, if one of its atoms moved in every primitive cell, all in step, with the other atoms held, as a root mean square over sites and directions: K 107 and Cl 112. The root mean square of all the frequencies at Γ, with the three acoustic ones as zero, is 110 cm⁻¹."]}, "run_times": {"this_calculation": ["Our DFT code, r²SCAN+rVV10 finite-difference Γ-point phonons with their ground state (2 atoms, 5×5×5 k-mesh): 29 s on 4 vCPUs (Intel Xeon)."]}}